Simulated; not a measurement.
{"formula": "Na2CoSe2", "space_group": "Ibam", "property": "magnetic ground state among collinear orders", "method": {"name": "r²SCAN", "program": "dft", "known_error": "On insulators without a U in our tests, it told rightly whether a magnet has a net moment or is an antiferromagnet in 124 of 135, missed measured ordered moments by 0.4 μB on average, and gave an order to 9 of 22 that really have none. Its competing phases and elements may have used one too. Put on one zero, their energies agreed within 0.13 meV per atom in nine of ten, but about one magnetic run in fifty ended in another state."}, "notes": ["The moments are spins alone, and a site's is that within a sphere whose radius is about 0.4 of its atom's shortest bond."], "caution": "Some of these results are doubtful; see the notes after them.", "values": {"magnetic_order": "antiferromagnetic", "kind_of_order_is_decided_in_this_method": true, "net_moment_μB_per_formula_unit": 0.0, "site_moments_μB": {"Co": [2.23, -2.23]}, "list_of_orders": [{"order": "the ground state's order (spins opposed in all of the Co–Co pairs at 2.95 Å, none at 6.64 Å and all at 6.76 Å)", "energy_meV_per_magnetic_atom": -112}, {"order": "spins opposed in all of the Co–Co pairs at 2.95 Å, all at 6.64 Å and half at 6.76 Å", "energy_meV_per_magnetic_atom": -111}, {"order": "spins opposed in all of the Co–Co pairs at 2.95 Å, none at 6.64 Å and none at 6.76 Å", "energy_meV_per_magnetic_atom": -107}, {"order": "spins opposed in half of the Co–Co pairs at 2.95 Å, none at 6.64 Å and half at 6.76 Å", "energy_meV_per_magnetic_atom": -62}, {"order": "parallel spins", "energy_meV_per_magnetic_atom": 0}]}, "structure": {"cell": {"a": 6.499, "b": 11.786, "c": 5.984}, "sites": [["Na", "8j", 0.1632, 0.3591, 0], ["Co", "4a", 0, 0, 0.25], ["Se", "8j", 0.2097, 0.1127, 0]], "relaxed_in": "r²SCAN", "starting_structure": "a calculated one from the Materials Project"}, "ground_state": {"method": "r²SCAN", "program": "dft", "energy_above_hull_meV_per_atom": 0}, "notes_on_the_results": {"notes": ["By their coarse meshes of k-points, the list's energies can be several meV off.", "Spins are opposed in all of the Co–Co pairs at 2.99 Å. The spins form alternating (011) layers, 2.7 Å apart.", "This is the lowest state found from nine collinear starts. The list's distances and energies, per Co, are from rougher runs with fewer k-points, on the structure relaxed from parallel spins. With the two compared states relaxed and with the full k-points, this state lies 123 meV per Co below parallel spins. The list leaves out further states, from −60 up.", "Without a U, the gap in r²SCAN of a compound with moments on an open d shell can be several times too narrow."]}}